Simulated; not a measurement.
{"formula": "CaZrO3", "space_group": "Pnma", "property": "relaxed structure and ground state", "method": {"name": "RPBE", "program": "dft", "in_general": "The crystal is relaxed with density functional theory in a plane-wave PAW code, using RPBE, a GGA functional, with spin. DFT starts from a learned potential's guess (PET-MAD or PET-OMat) where that lies near the starting structure, and from the starting structure too where the guess goes far. A few collinear magnetic orders are tried wherever a moment survives, and the relaxation keeps the starting symmetry unless such an order lowers it. All this is at 0 K, for perfectly ordered crystals, without zero-point energy, spin–orbit coupling, a Hubbard U or long-range dispersion forces."}, "structure": {"cell": {"a": 5.846, "b": 8.143, "c": 5.668}, "sites": [["Ca", "4c", 0.0477, 0.25, 0.4874], ["Zr", "4a", 0, 0, 0], ["O", "4c", 0.4608, 0.25, 0.6043], ["O", "8d", 0.2015, 0.5553, 0.6993]], "relaxed_in": "RPBE", "starting_structure": "a measured one from the Crystallography Open Database", "before_relaxation": {"space_group": "Pnma", "cell": {"a": 5.759, "b": 8.007, "c": 5.583}, "sites": [["Ca", "4c", 0.0495, 0.25, 0.4878], ["Zr", "4a", 0, 0, 0], ["O", "4c", 0.4599, 0.25, 0.6044], ["O", "8d", 0.2, 0.5554, 0.6976]]}}, "values": {"volume_Å3_per_atom": 13.49, "density_g_per_cm3": 4.41, "formation_energy_eV_per_atom": -3.116, "band_gap_eV": 3.98, "least_direct_gap_eV": 3.98, "magnetic_order": "none"}, "measured": ["Measured at an unlisted temperature: a = 5.759 Å, b = 8.007 Å and c = 5.583 Å (Levin et al., Journal of Solid State Chemistry 175, 170, 2003; COD 1532747). The relaxed volume is 4.8% larger. In the measured cell, the relaxed fractional coordinates put every atom within 0.02 Å of its measured place."], "notes_on_the_results": {"notes": ["Relaxed CaZrO₃: space group Pnma, 20 atoms in the primitive cell, 13.49 Å³ per atom, 4.41 g/cm³", "Neighbours: Ca has 8 O at 2.37 to 2.90 Å [1 more O at 3.39 Å]. Zr has 6 O (2 at 2.12 and 4 at 2.13 Å) [ZrO₆ octahedron]. O1 has 2 Zr at 2.13 Å (145° apart) and 2 Ca at 2.37 and 2.50 Å. O2 has 2 Zr at 2.12 and 2.13 Å (147° apart) and 3 Ca (1 at 2.40, 1 at 2.71 and 1 at 2.90 Å). The shortest Ca–Zr distance is 3.34 Å and Ca–Ca 3.97 Å.", "Formation energy: −3.116 eV per atom, from fcc Ca (space group Fm-3m), hcp Zr (space group P6_3/mmc) and O₂ molecules.", "Magnetism: no moments survive from a start with parallel spins.", "Band gap (RPBE): 3.98 eV, direct, at Γ."]}, "run_times": {"this_calculation": ["RPBE single point, 2 runs (20 atoms): 9 s (36 k-points, spin-polarised) and 21 s (150 k-points) on 4 vCPUs (AMD EPYC).", "RPBE relaxation (20 atoms, 36 k-points, 6 steps): 20 s on 4 vCPUs (AMD EPYC).", "RPBE single point with band energies (20 atoms, 36 k-points, bands at 72 k-points): 11 s on 16 vCPUs (Intel Xeon).", "RPBE single point with band energies (20 atoms, 36 k-points, bands at 14 k-points): 9 s on 4 vCPUs (AMD EPYC).", "Together these used 6.9 vCPU-minutes."]}}